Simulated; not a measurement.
{"formula": "BiCr(PO4)2", "space_group": "P-3m1", "property": "magnetic ground state among collinear orders", "method": {"name": "r²SCAN+U (U = 1 eV on Cr)", "program": "dft", "known_error": "On oxides and halides with a U in our tests, it told rightly whether a magnet has a net moment or is an antiferromagnet in 158 of 184, missed measured ordered moments by 0.3 μB on average, and gave an order to 10 of 11 that really have none. Its competing phases and elements may have used one too. Put on one zero, their energies agreed within 0.13 meV per atom in nine of ten, but about one magnetic run in fifty ended in another state."}, "notes": ["The moments are spins alone, and a site's is that within a sphere whose radius is about 0.4 of its atom's shortest bond.", "The values with spin–orbit coupling rest on a further run, with no atom moved and the spins started along c. All the others leave it out.", "In our tests on oxides, the gap in r²SCAN with a U missed measured ones by 0.5 eV on average, and was about as often too wide as too narrow.", "With spin–orbit coupling a gap in r²SCAN+U is usually too narrow, so it needn't be nearer the real one than the gap without.", "The nearest spins form triangles, whose three spins can't all be opposed. So a non-collinear order, which this search leaves out, may be lower."], "caution": "Some of these results are doubtful; see the notes after them.", "values": {"magnetic_order": "antiferromagnetic", "kind_of_order_is_decided_in_this_method": true, "net_moment_μB_per_formula_unit": 0.0, "site_moments_μB": {"Cr": [2.41, -2.41]}, "with_spin_orbit": {"sizes_of_spin_moments_μB": {"Cr": 2.41}}, "without_it_on_the_same_k_points": {"sizes_of_spin_moments_μB": {"Cr": 2.41}}, "list_of_orders": [{"order": "the ground state's order (spins opposed in 2/3 of the Cr–Cr pairs at 5.09 Å and all at 6.59 Å)", "energy_meV_per_magnetic_atom": -6.7}, {"order": "spins opposed in 2/3 of the Cr–Cr pairs at 5.09 Å and none at 6.59 Å", "energy_meV_per_magnetic_atom": -5.9}, {"order": "spins opposed in none of the Cr–Cr pairs at 5.09 Å and all at 6.59 Å", "energy_meV_per_magnetic_atom": -0.9}, {"order": "parallel spins", "energy_meV_per_magnetic_atom": 0}]}, "structure": {"cell": {"a": 5.089, "c": 6.587}, "sites": [["Bi", "1a", 0, 0, 0], ["Cr", "1b", 0, 0, 0.5], ["P", "2d", "1/3", "2/3", 0.2313], ["O", "2d", "1/3", "2/3", 0.0004], ["O", "6i", 0.1679, 0.8321, 0.3053]], "relaxed_in": "r²SCAN+U (U = 1 eV on Cr)", "starting_structure": "a calculated one from the Alexandria database"}, "ground_state": {"method": "r²SCAN+U", "program": "dft", "energy_above_hull_meV_per_atom": 67}, "notes_on_the_results": {"notes": ["By their coarse meshes of k-points, the list's energies can be several meV off.", "Spins are opposed in 2/3 of the Cr–Cr pairs at 5.09 Å and in all at 6.59 Å. The spins form alternating (011) layers, 3.7 Å apart.", "This is the lowest state found from five collinear starts. The list's distances and energies, per Cr, are from rougher runs with fewer k-points, on the structure relaxed from parallel spins. With the full k-points, and relaxed only where that promised a gain, this state lies 6.6 meV per Cr below parallel spins. Relaxing this order promised next to no gain, so its structure is the one to which the parallel start relaxed. The list leaves out the state without moments, which lies at +3289."]}}